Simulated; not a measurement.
{"formula": "Cd3TeS2", "space_group": "Fdd2", "property": "surface energy and band edges", "of": {"face": "(1 3 2)", "terminations": ["Cd3TeS2, with Cd3TeS2 at 2.14 Å beneath it as cut", "Cd3TeS2, with Cd3TeS2 at 2.14 Å beneath it as cut"]}, "method": {"name": "r²SCAN+rVV10 on a slab, with HSE06 for the band edges that are marked so", "program": "dft", "known_error": "In our tests on ten faces, ionisation energies were on average 0.4 eV off in HSE06 and 0.8 in r²SCAN, and up to 1.1 and 1.7 too low (MgO), and seven faces' affinities 0.3 and 0.4 eV off on average, and up to 0.9 and 1.2; the surface energy is untested."}, "notes": ["The cut breaks 5.1 Cd–S (2.53 to 2.57 Å) and 2.6 Cd–Te (2.79 to 2.80 Å) bonds per nm², for the two new faces together.", "The slab's two sides end in the same planes, but their atoms may lie differently, so its energy and stress are their means, and any pair of numbers has one for each.", "The slab is bare and stoichiometric. A learned potential (PET-OMat) chose its cut and starting positions, from which r²SCAN+rVV10 relaxed it, with its middle held. A reconstruction may have been missed.", "The values leave out spin–orbit coupling.", "The remaining notes are on the crystal's structure and ground state.", "Without spin–orbit coupling, a narrow gap in r²SCAN+rVV10 of a compound of Sb, Te, Hg or Tl can be too wide as well as too narrow."], "structure": {"cell": {"a": 8.579, "b": 25.74, "c": 12.114}, "sites": [["Cd", "16b", 0.0005, 0.2406, 0], ["Cd", "16b", 0.0184, 0.4186, 0.5164], ["Cd", "16b", 0.0182, 0.0783, 0.511], ["Te", "16b", 0.0017, 0.3295, 0.1331], ["S", "8a", 0, 0, 0.1355], ["S", "8a", 0, 0, 0.6361], ["S", "16b", 0.0006, 0.164, 0.1334]], "relaxed_in": "r²SCAN+rVV10", "starting_structure": "a calculated one from the Alexandria database", "slab": {"atoms": 192, "thickness_A": 17.1, "surface_cell": {"a": 18.19, "b": 18.2, "gamma": 70.5}}}, "values": {"mean_surface_energy_J_per_m2": 0.48, "ionisation_energy_eV": [5.85, 5.88], "electron_affinity_eV": [4.67, 4.7], "ionisation_energy_hse06_eV": [6.11, 6.14], "electron_affinity_hse06_eV": [4.44, 4.47], "mean_tensile_surface_stress_averaged_over_directions_N_per_m": 0.2, "outer_atoms_move_out_from_slab_middle_A": [{"Cd": {"least": -0.6, "greatest": -0.37}, "Te": 0.36, "S": {"least": 0.01, "greatest": 0.16}}, {"Cd": {"least": -0.58, "greatest": -0.41}, "Te": 0.39, "S": {"least": 0.01, "greatest": 0.12}}]}, "ground_state": {"method": "r²SCAN+rVV10", "program": "dft", "energy_above_hull_meV_per_atom": 23, "magnetic_order": "none"}, "run_times": {"this_property": ["The learned potential PET-OMat, first guess at the structure, which DFT may not use (24 atoms): 10 s on 4 vCPUs (Intel Xeon).", "The learned potential PET-OMat, screening and relaxations of candidate slabs, 3 runs (at most 128 atoms): from 71 s (1 face) to 6.4 min (15 faces) on 16 vCPUs (AMD EPYC), summing to 10 min.", "r²SCAN+rVV10 relaxation in a fixed cell (24 atoms, 9 k-points, cell with vacuum, 6 steps): 1.9 min on 4 vCPUs (Intel Xeon 6975P-C).", "r²SCAN+rVV10 relaxation in a fixed cell (72 atoms, 4 k-points, cell with vacuum, 6 steps): 87 s on 16 vCPUs (AMD EPYC).", "r²SCAN+rVV10 single point, 5 runs: from 38 s (24 atoms, 9 k-points, cell with vacuum) to 4.6 min (72 atoms, 4 k-points, cell with vacuum) on 4 vCPUs (Intel Xeon), summing to 9.4 min.", "r²SCAN+rVV10 relaxation in a fixed cell, 4 runs (cell with vacuum): from 50 s (48 atoms, 9 k-points, 5 steps) to 4.0 min (192 atoms, 1 k-point, 5 steps) on 16 vCPUs (AMD EPYC), summing to 10 min.", "r²SCAN+rVV10 single point, 9 runs: from 22 s (72 atoms, 1 k-point, cell with vacuum) to 8.4 min (192 atoms, 4 k-points, cell with vacuum) on 16 vCPUs (AMD EPYC), summing to 29 min.", "r²SCAN+rVV10 single point (24 atoms, 4 k-points, cell with vacuum): 24 s on 4 vCPUs (AMD EPYC).", "r²SCAN+rVV10 single point (192 atoms, 9 k-points, cell with vacuum): 5.7 min on 32 vCPUs (AMD EPYC).", "r²SCAN+rVV10 single point with band energies, 3 runs: from 14 s (24 atoms, 32 k-points, bands at 1 k-point) to 8.9 min (120 atoms, 4 k-points, bands at 14 k-points, cell with vacuum) on 16 vCPUs (AMD EPYC), summing to 11 min.", "r²SCAN+rVV10 single point with band energies (192 atoms, 4 k-points, bands at 8 k-points, cell with vacuum): 8.8 min on 32 vCPUs (AMD EPYC).", "r²SCAN+rVV10 single point with band energies (24 atoms, 15 k-points, bands at 1 k-point): 29 s on 4 vCPUs (AMD EPYC).", "HSE06 single point (24 atoms, 32 k-points): 54 s on 32 vCPUs (AMD EPYC).", "HSE06 single point, 3 runs (cell with vacuum): from 45 s (24 atoms, 4 k-points) to 5.1 min (120 atoms, 1 k-point) on 16 vCPUs (AMD EPYC), summing to 7.4 min.", "Together these used 27 vCPU-hours.", "These runs were for 4 cuts of its faces together."]}}